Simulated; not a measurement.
{"material": "RhGa on Ge(110)", "family": "metallic compounds on silicon and germanium", "design": {"semiconductor": "Ge", "face": "(110)", "contact": "RhGa"}, "name": "RhGa on Ge(110)", "semiconductor": "Ge", "semiconductor_face": "(110)", "contact": "RhGa", "contact_structure": "relaxed from COD 1540930", "contact_space_group": "Pm-3m", "spin": "none, so any magnetic order is left out", "terminating_element": null, "segregated_element": null, "method": "Periodic cells of alternating semiconductor and contact, each with two interfaces and its own orientation of the contact, which takes the strain. The learned potential PET-MAD chose each cell's endings and arrangement. Our DFT code then relaxed all but the semiconductor's middle in r²SCAN (PAW, 480 eV). A barrier joins r²SCAN's Fermi level to the bulk's HSE06 band edges through the electrostatic potential in that middle, with spin–orbit coupling in the valence edge. It and the interface energy are means of the cell's two interfaces. The interface energy is against the bulk semiconductor and the strained contact, whose strain energy is the learned potential's, at the chemical potentials given, which are in the middle of any range that is left free, and against the pure element for any added atoms. That with no reservoir has each cell at the potentials that favour it least, of those that the two crystals allow. A relaxation has settled once its forces are under 0.12 eV/Å and the next step promises under 0.03 eV, or once they are under 0.35 eV/Å and two steps have gained under 0.03 eV.", "check_against_measurements": {"summary": "This method failed its comparison with measurements on such contacts. Against published barriers of 12 compound contacts on Si and Ge, half of them sputtered nitrides and most with one reading, it was 0.30 eV off (root mean square). The difference between two contacts was 0.36 eV off, which is worse than the 0.26 eV of predicting none, and had the right sign in only 7 of 18 pairs that differ by 0.2 eV or more. Three of the nitrides, including the worst miss, had an amorphous layer at the interface, which the calculation lacks, but it fails without them too. SiGe and interface energies are unchecked. So these values are this method's, and aren't known to be a real contact's.", "properties": {}}, "known_limit": "In the comparison with measurements, six of the seven contacts on Ge whose electron barriers were calculated under 0.35 eV measure 0.49 to 0.60 eV. So a low calculated electron barrier on Ge, or a high one for holes, is probably not a real contact's.", "notes": ["every interface is clean and at 0 K; the search lets the outer 3 to 4 Å of each crystal mix, which for a reactive metal can take up most or all of the contact, as that may be only 11 Å thick", "the search is short and can miss the lowest arrangement, and the barriers have no image lowering or band bending", "the k-mesh is shifted to leave out the zone's centre, so states at a band's very edge aren't sampled; a negative barrier means that the Fermi level lies in the band, and its size is rough", "VASP supplied the band edges' small steps from the k-mesh to the true extrema, and the spin–orbit shift"], "caution": "Some of these results are doubtful; see the notes after them.", "electron_barrier_eV": 0.41, "hole_barrier_eV": 0.25, "hse06_band_gap_eV": 0.65, "interface_energy_J_per_m2": 0.63, "interface_energy_with_no_reservoir_J_per_m2": 1.29, "values_are": "means over the cells", "cells_without_a_result": 0, "barrier_standard_error_eV": 0.15, "barrier_standard_error_is": "from these cells' scatter", "chemical_potentials_against_the_elements_eV": {"Ge": 0.0, "Rh": -0.73, "Ga": -0.73}, "cells": [{"contact_face": "(100)", "contact_strains_percent": [0.2, -5.5], "area_angstrom2": 68.3, "formula": "Ga32Ge78Rh40", "electron_barrier_eV": 0.25, "hole_barrier_eV": 0.4, "interface_energy_J_per_m2": 0.57, "k_mesh": [6, 2, 1], "largest_force_eV_per_angstrom": 0.092, "relaxation_settled": true, "thickest_mixed_layer_angstrom": 0.0, "contact_atoms": 72, "contact_atoms_over_3.6_angstrom_from_the_semiconductors": 44, "structure_from_the_learned_potential": {"lattice_angstrom": [[0.0, 5.676, 0.0], [-12.04, 0.0, 0.0], [1.991, 0.007, 40.215]], "species": ["Rh", "Rh", "Rh", "Rh", "Rh", "Rh", "Rh", "Rh", "Ga", "Ga", "Ga", "Ga", "Ga", "Ga", "Ga", "Ga", "Rh", "Rh", "Rh", "Rh", "Rh", "Rh", "Rh", "Rh", "Ge", "Ge", "Ge", "Ge", "Ge", "Ge", "Ge", "Ge", "Ge", "Ge", "Ge", "Ge", "Ge", "Ge", "Ge", "Ge", "Ge", "Ge", "Ge", "Ge", "Ge", "Ge", "Ge", "Ge", "Ge", "Ge", "Ge", "Ge", "Ge", "Ge", "Ge", "Ge", "Ge", "Ge", "Ge", "Ge", "Ge", "Ge", "Ge", "Ge", "Ge", "Ge", "Ge", "Ge", "Ge", "Ge", "Ge", "Ge", "Ge", "Ge", "Ge", "Ge", "Ge", "Ge", "Ge", "Ge", "Ge", "Ge", "Ge", "Ge", "Ge", "Ge", "Ge", "Ge", "Ge", "Ge", "Ge", "Ge", "Ge", "Ge", "Ge", "Ge", "Ge", "Ge", "Ge", "Ge", "Ge", "Ge", "Rh", "Rh", "Rh", "Rh", "Rh", "Rh", "Rh", "Rh", "Ga", "Ga", "Ga", "Ga", "Ga", "Ga", "Ga", "Ga", "Rh", "Rh", "Rh", "Rh", "Rh", "Rh", "Rh", "Rh", "Ga", "Ga", "Ga", "Ga", "Ga", "Ga", "Ga", "Ga", "Rh", "Rh", "Rh", "Rh", "Rh", "Rh", "Rh", "Rh", "Ga", "Ga", "Ga", "Ga", "Ga", "Ga", "Ga", "Ga"], "cartesian_positions_angstrom": [[-1.494, 0.72, -17.01], [-7.514, 0.705, -17.009], [-10.531, 0.72, -17.008], [-4.512, 0.704, -17.009], [-7.512, 3.552, -16.984], [-4.514, 3.552, -16.983], [-10.534, 3.548, -16.984], [-1.492, 3.548, -16.984], [0.008, 4.982, -15.475], [-6.012, 2.118, -15.474], [-9.02, 4.965, -15.451], [-3.0, 2.138, -15.451], [-9.024, 2.137, -15.45], [-3.004, 4.965, -15.45], [0.009, 2.154, -15.329], [-6.011, 4.954, -15.328], [-1.52, 0.702, -13.895], [-10.499, 0.7, -13.884], [-7.544, 0.724, -13.885], [-4.475, 0.726, -13.878], [-4.493, 3.495, -13.82], [-10.51, 3.608, -13.816], [-7.538, 3.492, -13.816], [-1.52, 3.61, -13.809], [-12.033, 4.996, -12.408], [-6.013, 2.106, -12.408], [-2.742, 2.138, -12.333], [-8.765, 4.95, -12.33], [-9.282, 2.15, -12.329], [-3.263, 4.94, -12.326], [-12.037, 0.181, -10.11], [-6.019, 1.249, -10.11], [-2.094, 1.524, -9.989], [-9.942, 1.53, -9.989], [-8.113, 5.579, -9.99], [-3.926, 5.574, -9.99], [-6.018, 2.74, -8.094], [0.003, 4.363, -8.098], [-1.981, 2.902, -7.991], [-10.054, 2.904, -7.989], [-8.004, 4.197, -7.994], [-4.031, 4.195, -7.993], [-2.007, 1.419, -6.02], [-10.033, 1.419, -6.02], [-6.02, 1.419, -6.02], [0.0, 0.0, -6.02], [-8.027, 0.0, -6.02], [-4.013, 0.0, -6.02], [0.0, 4.257, -4.013], [-8.027, 4.257, -4.013], [-4.013, 4.257, -4.013], [-10.033, 2.838, -4.013], [-6.02, 2.838, -4.013], [-2.007, 2.838, -4.013], [-10.033, 1.419, -2.007], [-6.02, 1.419, -2.007], [-2.007, 1.419, -2.007], [-8.027, 0.0, -2.007], [-4.013, 0.0, -2.007], [0.0, 0.0, -2.007], [-8.027, 4.257, 0.0], [-4.013, 4.257, 0.0], [0.0, 4.257, 0.0], [-6.02, 2.838, 0.0], [-2.007, 2.838, 0.0], [-10.033, 2.838, 0.0], [-6.02, 1.419, 2.007], [-2.007, 1.419, 2.007], [-10.033, 1.419, 2.007], [-4.013, 0.0, 2.007], [0.0, 0.0, 2.007], [-8.027, 0.0, 2.007], [-4.013, 4.257, 4.013], [0.0, 4.257, 4.013], [-8.027, 4.257, 4.013], [-2.007, 2.838, 4.013], [-10.033, 2.838, 4.013], [-6.02, 2.838, 4.013], [-2.007, 1.419, 6.02], [-10.033, 1.419, 6.02], [-6.02, 1.419, 6.02], [0.0, 0.0, 6.02], [-8.027, 0.0, 6.02], [-4.013, 0.0, 6.02], [-12.02, 4.194, 7.992], [-8.05, 4.196, 7.993], [-6.0, 2.902, 7.991], [-2.03, 2.9, 7.991], [-4.014, 4.359, 8.099], [-10.035, 2.738, 8.096], [-0.09, 5.576, 9.988], [-7.942, 5.575, 9.99], [-6.11, 1.521, 9.988], [-1.92, 1.522, 9.99], [-4.015, 0.176, 10.112], [-10.035, 1.245, 10.11], [-0.738, 4.935, 12.325], [-7.292, 4.944, 12.329], [-6.764, 2.146, 12.331], [-1.27, 2.136, 12.335], [-10.036, 2.108, 12.41], [-4.015, 5.009, 12.414], [-2.486, 3.618, 13.807], [-5.546, 3.619, 13.809], [-8.518, 3.496, 13.828], [-11.553, 3.496, 13.828], [-11.581, 0.731, 13.878], [-8.5, 0.73, 13.883], [-5.547, 0.709, 13.899], [-2.494, 0.709, 13.907], [-10.038, 4.961, 15.332], [-4.019, 2.164, 15.334], [-1.006, 4.97, 15.456], [-7.031, 4.97, 15.456], [-7.026, 2.144, 15.458], [-1.012, 2.144, 15.458], [-10.039, 2.121, 15.479], [-4.02, 4.985, 15.481], [-5.52, 3.553, 16.988], [-2.522, 3.554, 16.989], [-8.541, 3.558, 16.989], [-11.54, 3.557, 16.988], [-11.541, 0.709, 17.01], [-8.54, 0.71, 17.01], [-5.523, 0.725, 17.016], [-2.519, 0.725, 17.017], [-7.027, 4.973, 18.553], [-4.02, 4.975, 18.559], [-1.013, 4.973, 18.554], [-10.04, 4.972, 18.55], [-7.034, 2.141, 18.554], [-4.02, 2.143, 18.552], [-1.006, 2.141, 18.553], [-10.04, 2.139, 18.557], [-5.528, 3.556, 20.11], [-2.515, 3.556, 20.111], [-11.547, 3.556, 20.108], [-8.535, 3.556, 20.109], [-5.528, 0.718, 20.11], [-2.515, 0.719, 20.109], [-11.547, 0.719, 20.11], [-8.535, 0.718, 20.109], [-7.035, 4.974, 21.667], [-4.02, 4.972, 21.669], [-1.006, 4.973, 21.667], [-10.04, 4.975, 21.662], [-7.027, 2.142, 21.667], [-4.02, 2.14, 21.662], [-1.014, 2.142, 21.666], [-10.04, 2.143, 21.669]]}, "structure_relaxed_in_r2scan": {"lattice_angstrom": [[0.0, 5.676, 0.0], [-12.04, 0.0, 0.0], [1.993, 0.006, 40.189]], "species": ["Rh", "Rh", "Rh", "Rh", "Rh", "Rh", "Rh", "Rh", "Ga", "Ga", "Ga", "Ga", "Ga", "Ga", "Ga", "Ga", "Rh", "Rh", "Rh", "Rh", "Rh", "Rh", "Rh", "Rh", "Ge", "Ge", "Ge", "Ge", "Ge", "Ge", "Ge", "Ge", "Ge", "Ge", "Ge", "Ge", "Ge", "Ge", "Ge", "Ge", "Ge", "Ge", "Ge", "Ge", "Ge", "Ge", "Ge", "Ge", "Ge", "Ge", "Ge", "Ge", "Ge", "Ge", "Ge", "Ge", "Ge", "Ge", "Ge", "Ge", "Ge", "Ge", "Ge", "Ge", "Ge", "Ge", "Ge", "Ge", "Ge", "Ge", "Ge", "Ge", "Ge", "Ge", "Ge", "Ge", "Ge", "Ge", "Ge", "Ge", "Ge", "Ge", "Ge", "Ge", "Ge", "Ge", "Ge", "Ge", "Ge", "Ge", "Ge", "Ge", "Ge", "Ge", "Ge", "Ge", "Ge", "Ge", "Ge", "Ge", "Ge", "Ge", "Rh", "Rh", "Rh", "Rh", "Rh", "Rh", "Rh", "Rh", "Ga", "Ga", "Ga", "Ga", "Ga", "Ga", "Ga", "Ga", "Rh", "Rh", "Rh", "Rh", "Rh", "Rh", "Rh", "Rh", "Ga", "Ga", "Ga", "Ga", "Ga", "Ga", "Ga", "Ga", "Rh", "Rh", "Rh", "Rh", "Rh", "Rh", "Rh", "Rh", "Ga", "Ga", "Ga", "Ga", "Ga", "Ga", "Ga", "Ga"], "cartesian_positions_angstrom": [[-1.488, 0.726, -17.001], [-7.508, 0.699, -16.999], [-10.537, 0.727, -16.998], [-4.517, 0.699, -16.997], [-7.508, 3.554, -16.939], [-4.518, 3.554, -16.939], [-10.538, 3.547, -16.94], [-1.488, 3.547, -16.94], [0.007, 4.992, -15.459], [-6.013, 2.108, -15.458], [-9.025, 4.965, -15.443], [-3.004, 2.137, -15.444], [-9.02, 2.136, -15.443], [-3.0, 4.966, -15.442], [0.009, 2.174, -15.294], [-6.012, 4.931, -15.293], [-1.527, 0.722, -13.897], [-10.485, 0.719, -13.883], [-7.552, 0.706, -13.89], [-4.46, 0.708, -13.877], [-4.48, 3.455, -13.787], [-10.496, 3.648, -13.781], [-7.559, 3.453, -13.774], [-1.542, 3.65, -13.768], [-12.034, 5.031, -12.416], [-6.014, 2.074, -12.415], [-2.731, 2.145, -12.322], [-8.75, 4.948, -12.32], [-9.302, 2.165, -12.316], [-3.285, 4.927, -12.312], [-12.036, 0.183, -10.101], [-6.017, 1.237, -10.103], [-2.102, 1.517, -9.981], [-9.935, 1.522, -9.979], [-8.121, 5.576, -9.979], [-3.916, 5.571, -9.976], [-6.019, 2.732, -8.091], [0.001, 4.361, -8.09], [-1.983, 2.903, -7.993], [-10.054, 2.905, -7.991], [-8.002, 4.19, -7.992], [-4.035, 4.188, -7.989], [-2.007, 1.419, -6.02], [-10.033, 1.419, -6.02], [-6.02, 1.419, -6.02], [0.0, 0.0, -6.02], [-8.027, 0.0, -6.02], [-4.013, 0.0, -6.02], [0.0, 4.257, -4.013], [-8.027, 4.257, -4.013], [-4.013, 4.257, -4.013], [-10.033, 2.838, -4.013], [-6.02, 2.838, -4.013], [-2.007, 2.838, -4.013], [-10.033, 1.419, -2.007], [-6.02, 1.419, -2.007], [-2.007, 1.419, -2.007], [-8.027, 0.0, -2.007], [-4.013, 0.0, -2.007], [0.0, 0.0, -2.007], [-8.027, 4.257, 0.0], [-4.013, 4.257, 0.0], [0.0, 4.257, 0.0], [-6.02, 2.838, 0.0], [-2.007, 2.838, 0.0], [-10.033, 2.838, 0.0], [-6.02, 1.419, 2.007], [-2.007, 1.419, 2.007], [-10.033, 1.419, 2.007], [-4.013, 0.0, 2.007], [0.0, 0.0, 2.007], [-8.027, 0.0, 2.007], [-4.013, 4.257, 4.013], [0.0, 4.257, 4.013], [-8.027, 4.257, 4.013], [-2.007, 2.838, 4.013], [-10.033, 2.838, 4.013], [-6.02, 2.838, 4.013], [-2.007, 1.419, 6.02], [-10.033, 1.419, 6.02], [-6.02, 1.419, 6.02], [0.0, 0.0, 6.02], [-8.027, 0.0, 6.02], [-4.013, 0.0, 6.02], [-12.018, 4.19, 7.99], [-8.051, 4.191, 7.992], [-5.999, 2.904, 7.993], [-2.03, 2.903, 7.995], [-4.014, 4.362, 8.092], [-10.034, 2.732, 8.091], [-0.095, 5.573, 9.978], [-7.934, 5.575, 9.981], [-6.119, 1.521, 9.982], [-1.911, 1.517, 9.984], [-4.016, 0.185, 10.105], [-10.035, 1.24, 10.105], [-0.718, 4.921, 12.314], [-7.309, 4.937, 12.32], [-6.75, 2.155, 12.324], [-1.282, 2.14, 12.329], [-10.038, 2.08, 12.419], [-4.017, 5.043, 12.424], [-2.463, 3.659, 13.766], [-5.564, 3.658, 13.775], [-8.5, 3.458, 13.79], [-11.567, 3.46, 13.8], [-11.595, 0.713, 13.877], [-8.491, 0.712, 13.886], [-5.557, 0.729, 13.903], [-2.49, 0.73, 13.913], [-10.038, 4.94, 15.3], [-4.02, 2.186, 15.303], [-1.012, 4.972, 15.449], [-7.026, 4.971, 15.45], [-7.031, 2.141, 15.451], [-1.007, 2.142, 15.452], [-10.038, 2.11, 15.466], [-4.019, 4.996, 15.467], [-5.514, 3.553, 16.947], [-2.524, 3.553, 16.947], [-8.544, 3.559, 16.949], [-11.534, 3.559, 16.948], [-11.534, 0.703, 17.003], [-8.544, 0.704, 17.004], [-5.515, 0.732, 17.011], [-2.523, 0.732, 17.012], [-7.024, 4.967, 18.538], [-4.019, 4.968, 18.55], [-1.015, 4.966, 18.538], [-10.039, 4.963, 18.544], [-7.035, 2.146, 18.538], [-4.019, 2.15, 18.546], [-1.003, 2.145, 18.537], [-10.039, 2.143, 18.547], [-5.528, 3.556, 20.099], [-2.511, 3.556, 20.102], [-11.548, 3.556, 20.098], [-8.531, 3.556, 20.1], [-5.529, 0.718, 20.101], [-2.51, 0.718, 20.1], [-11.549, 0.718, 20.098], [-8.53, 0.718, 20.098], [-7.035, 4.967, 21.661], [-4.02, 4.963, 21.654], [-1.004, 4.967, 21.661], [-10.039, 4.969, 21.649], [-7.024, 2.146, 21.661], [-4.019, 2.144, 21.651], [-1.015, 2.146, 21.661], [-10.04, 2.149, 21.653]]}}, {"contact_face": "(100)", "contact_strains_percent": [6.9, -5.5], "area_angstrom2": 91.1, "formula": "Ga40Ge104Rh50", "electron_barrier_eV": 0.56, "hole_barrier_eV": 0.09, "interface_energy_J_per_m2": 0.68, "k_mesh": [6, 2, 1], "largest_force_eV_per_angstrom": 0.055, "relaxation_settled": true, "thickest_mixed_layer_angstrom": 0.0, "contact_atoms": 90, "contact_atoms_over_3.6_angstrom_from_the_semiconductors": 54, "structure_from_the_learned_potential": {"lattice_angstrom": [[0.0, 5.676, 0.0], [-16.053, 0.0, 0.0], [-4.815, 0.006, 39.551]], "species": ["Rh", "Rh", "Rh", "Rh", "Rh", "Rh", "Rh", "Rh", "Rh", "Rh", "Ga", "Ga", "Ga", "Ga", "Ga", "Ga", "Ga", "Ga", "Ga", "Ga", "Rh", "Rh", "Rh", "Rh", "Rh", "Rh", "Rh", "Rh", "Rh", "Rh", "Ge", "Ge", "Ge", "Ge", "Ge", "Ge", "Ge", "Ge", "Ge", "Ge", "Ge", "Ge", "Ge", "Ge", "Ge", "Ge", "Ge", "Ge", "Ge", "Ge", "Ge", "Ge", "Ge", "Ge", "Ge", "Ge", "Ge", "Ge", "Ge", "Ge", "Ge", "Ge", "Ge", "Ge", "Ge", "Ge", "Ge", "Ge", "Ge", "Ge", "Ge", "Ge", "Ge", "Ge", "Ge", "Ge", "Ge", "Ge", "Ge", "Ge", "Ge", "Ge", "Ge", "Ge", "Ge", "Ge", "Ge", "Ge", "Ge", "Ge", "Ge", "Ge", "Ge", "Ge", "Ge", "Ge", "Ge", "Ge", "Ge", "Ge", "Ge", "Ge", "Ge", "Ge", "Ge", "Ge", "Ge", "Ge", "Ge", "Ge", "Ge", "Ge", "Ge", "Ge", "Ge", "Ge", "Ge", "Ge", "Ge", "Ge", "Ge", "Ge", "Ge", "Ge", "Ge", "Ge", "Ge", "Ge", "Ge", "Ge", "Ge", "Ge", "Ge", "Ge", "Rh", "Rh", "Rh", "Rh", "Rh", "Rh", "Rh", "Rh", "Rh", "Rh", "Ga", "Ga", "Ga", "Ga", "Ga", "Ga", "Ga", "Ga", "Ga", "Ga", "Rh", "Rh", "Rh", "Rh", "Rh", "Rh", "Rh", "Rh", "Rh", "Rh", "Ga", "Ga", "Ga", "Ga", "Ga", "Ga", "Ga", "Ga", "Ga", "Ga", "Rh", "Rh", "Rh", "Rh", "Rh", "Rh", "Rh", "Rh", "Rh", "Rh", "Ga", "Ga", "Ga", "Ga", "Ga", "Ga", "Ga", "Ga", "Ga", "Ga"], "cartesian_positions_angstrom": [[-9.783, 0.88, -16.871], [-6.56, 0.866, -16.918], [-0.224, 3.693, -16.873], [-3.387, 3.69, -16.898], [-3.397, 0.84, -16.91], [-6.57, 3.694, -16.879], [-0.219, 0.855, -16.832], [-9.782, 3.721, -16.81], [-13.035, 0.883, -16.696], [-13.047, 3.721, -16.671], [-8.118, 5.118, -15.449], [-1.877, 2.215, -15.44], [-4.994, 2.28, -15.432], [-4.985, 5.108, -15.43], [-14.724, 5.173, -15.322], [-11.311, 2.365, -15.333], [-14.667, 2.261, -15.261], [-11.375, 5.116, -15.254], [-8.105, 2.33, -15.28], [-1.892, 5.122, -15.273], [-9.604, 0.862, -13.956], [-6.553, 0.846, -13.93], [-0.432, 3.61, -13.938], [-3.442, 3.618, -13.873], [-0.291, 0.844, -13.815], [-3.574, 0.863, -13.849], [-9.658, 3.775, -13.799], [-6.436, 3.76, -13.806], [-12.535, 1.058, -13.674], [-13.565, 3.89, -13.579], [-8.09, 5.128, -12.478], [-1.899, 2.21, -12.458], [-14.477, 1.927, -12.433], [-11.634, 4.798, -12.382], [-5.274, 2.203, -12.358], [-4.712, 4.984, -12.341], [-10.784, 2.195, -12.303], [-15.388, 4.861, -12.231], [-1.991, 1.309, -10.142], [-8.018, 0.194, -10.132], [-11.988, 5.634, -10.026], [-14.059, 1.376, -10.019], [-5.928, 1.557, -10.014], [-10.107, 1.521, -10.008], [-4.084, 5.623, -10.007], [-16.004, 5.572, -9.957], [-8.029, 4.366, -8.112], [-2.015, 2.747, -8.094], [-14.032, 2.822, -8.03], [-12.046, 4.251, -8.015], [-10.02, 2.904, -8.007], [-3.992, 4.22, -8.011], [-6.04, 2.913, -7.997], [-0.013, 4.17, -7.987], [-14.047, 1.419, -6.02], [-10.033, 1.419, -6.02], [-6.02, 1.419, -6.02], [-2.007, 1.419, -6.02], [-12.04, 0.0, -6.02], [-8.027, 0.0, -6.02], [-4.013, 0.0, -6.02], [0.0, 0.0, -6.02], [-12.04, 4.257, -4.013], [-8.027, 4.257, -4.013], [-4.013, 4.257, -4.013], [0.0, 4.257, -4.013], [-10.033, 2.838, -4.013], [-6.02, 2.838, -4.013], [-2.007, 2.838, -4.013], [-14.047, 2.838, -4.013], [-10.033, 1.419, -2.007], [-6.02, 1.419, -2.007], [-2.007, 1.419, -2.007], [-14.047, 1.419, -2.007], [-8.027, 0.0, -2.007], [-4.013, 0.0, -2.007], [0.0, 0.0, -2.007], [-12.04, 0.0, -2.007], [-8.027, 4.257, 0.0], [-4.013, 4.257, 0.0], [0.0, 4.257, 0.0], [-12.04, 4.257, 0.0], [-6.02, 2.838, 0.0], [-2.007, 2.838, 0.0], [-14.047, 2.838, 0.0], [-10.033, 2.838, 0.0], [-6.02, 1.419, 2.007], [-2.007, 1.419, 2.007], [-14.047, 1.419, 2.007], [-10.033, 1.419, 2.007], [-4.013, 0.0, 2.007], [0.0, 0.0, 2.007], [-12.04, 0.0, 2.007], [-8.027, 0.0, 2.007], [-4.013, 4.257, 4.013], [0.0, 4.257, 4.013], [-12.04, 4.257, 4.013], [-8.027, 4.257, 4.013], [-2.007, 2.838, 4.013], [-14.047, 2.838, 4.013], [-10.033, 2.838, 4.013], [-6.02, 2.838, 4.013], [-2.007, 1.419, 6.02], [-14.047, 1.419, 6.02], [-10.033, 1.419, 6.02], [-6.02, 1.419, 6.02], [0.0, 0.0, 6.02], [-12.04, 0.0, 6.02], [-8.027, 0.0, 6.02], [-4.013, 0.0, 6.02], [-8.045, 4.164, 7.98], [-14.071, 2.912, 7.997], [-12.023, 4.217, 8.007], [-1.996, 2.903, 8.008], [-4.022, 4.248, 8.012], [-6.008, 2.82, 8.03], [-10.047, 2.744, 8.093], [-0.006, 4.366, 8.112], [-7.986, 5.568, 9.944], [-12.115, 5.621, 9.999], [-2.088, 1.523, 10.012], [-13.958, 1.554, 10.012], [-3.963, 5.631, 10.02], [-6.037, 1.364, 10.012], [0.004, 0.197, 10.13], [-10.022, 1.304, 10.138], [-7.388, 4.845, 12.212], [-2.784, 2.201, 12.306], [-12.728, 4.975, 12.33], [-13.302, 2.197, 12.356], [-3.618, 4.804, 12.378], [-6.455, 1.917, 12.421], [-9.927, 2.185, 12.462], [-0.065, 5.132, 12.472], [-5.552, 3.886, 13.553], [-4.521, 1.057, 13.69], [-14.469, 3.76, 13.795], [-1.632, 3.78, 13.789], [-8.294, 0.832, 13.81], [-11.476, 3.602, 13.867], [-11.617, 0.852, 13.851], [-8.463, 3.594, 13.928], [-14.598, 0.847, 13.93], [-1.588, 0.867, 13.959], [-9.92, 5.115, 15.265], [-0.092, 2.336, 15.275], [-3.328, 5.118, 15.254], [-6.604, 2.262, 15.26], [-3.258, 2.36, 15.336], [-6.653, 5.174, 15.317], [-13.047, 5.107, 15.426], [-13.055, 2.281, 15.431], [-9.906, 2.21, 15.439], [-0.113, 5.117, 15.442], [-4.959, 3.723, 16.668], [-4.946, 0.885, 16.722], [-1.751, 3.724, 16.845], [-8.209, 0.857, 16.791], [-14.648, 3.701, 16.892], [-11.458, 3.69, 16.879], [-8.219, 3.694, 16.831], [-11.464, 0.841, 16.874], [-14.652, 0.874, 16.916], [-1.752, 0.883, 16.915], [-9.792, 2.28, 18.3], [-6.547, 2.289, 18.207], [-3.383, 2.299, 18.272], [-0.219, 2.299, 18.353], [-13.055, 2.283, 18.37], [-9.79, 5.116, 18.273], [-6.543, 5.124, 18.215], [-3.384, 5.133, 18.259], [-0.216, 5.133, 18.376], [-13.064, 5.121, 18.366], [-8.127, 0.861, 19.706], [-4.96, 0.869, 19.732], [-1.84, 0.876, 19.868], [-14.705, 0.877, 19.812], [-11.403, 0.862, 19.75], [-8.123, 3.702, 19.727], [-4.955, 3.708, 19.702], [-1.836, 3.714, 19.845], [-14.7, 3.712, 19.829], [-11.41, 3.7, 19.77], [-9.767, 2.284, 21.168], [-6.572, 2.282, 21.19], [-3.401, 2.293, 21.318], [-0.228, 2.303, 21.326], [-13.026, 2.293, 21.246], [-9.777, 5.116, 21.165], [-6.569, 5.121, 21.213], [-3.4, 5.128, 21.308], [-0.225, 5.137, 21.34], [-13.024, 5.135, 21.22]]}, "structure_relaxed_in_r2scan": {"lattice_angstrom": [[0.0, 5.676, 0.0], [-16.053, 0.0, 0.0], [-4.802, -0.004, 39.526]], "species": ["Rh", "Rh", "Rh", "Rh", "Rh", "Rh", "Rh", "Rh", "Rh", "Rh", "Ga", "Ga", "Ga", "Ga", "Ga", "Ga", "Ga", "Ga", "Ga", "Ga", "Rh", "Rh", "Rh", "Rh", "Rh", "Rh", "Rh", "Rh", "Rh", "Rh", "Ge", "Ge", "Ge", "Ge", "Ge", "Ge", "Ge", "Ge", "Ge", "Ge", "Ge", "Ge", "Ge", "Ge", "Ge", "Ge", "Ge", "Ge", "Ge", "Ge", "Ge", "Ge", "Ge", "Ge", "Ge", "Ge", "Ge", "Ge", "Ge", "Ge", "Ge", "Ge", "Ge", "Ge", "Ge", "Ge", "Ge", "Ge", "Ge", "Ge", "Ge", "Ge", "Ge", "Ge", "Ge", "Ge", "Ge", "Ge", "Ge", "Ge", "Ge", "Ge", "Ge", "Ge", "Ge", "Ge", "Ge", "Ge", "Ge", "Ge", "Ge", "Ge", "Ge", "Ge", "Ge", "Ge", "Ge", "Ge", "Ge", "Ge", "Ge", "Ge", "Ge", "Ge", "Ge", "Ge", "Ge", "Ge", "Ge", "Ge", "Ge", "Ge", "Ge", "Ge", "Ge", "Ge", "Ge", "Ge", "Ge", "Ge", "Ge", "Ge", "Ge", "Ge", "Ge", "Ge", "Ge", "Ge", "Ge", "Ge", "Ge", "Ge", "Ge", "Ge", "Rh", "Rh", "Rh", "Rh", "Rh", "Rh", "Rh", "Rh", "Rh", "Rh", "Ga", "Ga", "Ga", "Ga", "Ga", "Ga", "Ga", "Ga", "Ga", "Ga", "Rh", "Rh", "Rh", "Rh", "Rh", "Rh", "Rh", "Rh", "Rh", "Rh", "Ga", "Ga", "Ga", "Ga", "Ga", "Ga", "Ga", "Ga", "Ga", "Ga", "Rh", "Rh", "Rh", "Rh", "Rh", "Rh", "Rh", "Rh", "Rh", "Rh", "Ga", "Ga", "Ga", "Ga", "Ga", "Ga", "Ga", "Ga", "Ga", "Ga"], "cartesian_positions_angstrom": [[-9.792, 0.895, -16.85], [-6.582, 0.885, -16.925], [-0.249, 3.706, -16.865], [-3.36, 3.708, -16.879], [-3.415, 0.854, -16.878], [-6.539, 3.71, -16.836], [-0.251, 0.872, -16.8], [-9.773, 3.74, -16.772], [-13.008, 0.901, -16.68], [-13.114, 3.737, -16.68], [-8.124, 5.114, -15.431], [-1.881, 2.21, -15.409], [-4.992, 2.304, -15.412], [-4.992, 5.136, -15.409], [-14.753, 5.178, -15.346], [-11.324, 2.389, -15.335], [-14.662, 2.272, -15.235], [-11.405, 5.141, -15.236], [-8.123, 2.382, -15.255], [-1.896, 5.156, -15.224], [-9.602, 0.863, -13.961], [-6.615, 0.882, -13.998], [-0.43, 3.603, -13.929], [-3.4, 3.634, -13.914], [-0.202, 0.858, -13.794], [-3.676, 0.895, -13.768], [-9.75, 3.795, -13.769], [-6.342, 3.817, -13.716], [-12.526, 1.136, -13.644], [-13.585, 3.964, -13.58], [-8.083, 5.145, -12.498], [-1.915, 2.185, -12.481], [-14.446, 2.001, -12.402], [-11.647, 4.837, -12.394], [-5.407, 2.11, -12.32], [-4.56, 4.884, -12.26], [-10.674, 2.159, -12.257], [-15.461, 4.858, -12.203], [-1.982, 1.34, -10.122], [-8.04, 0.142, -10.116], [-11.993, 5.631, -10.028], [-14.068, 1.376, -10.009], [-5.945, 1.488, -9.972], [-10.105, 1.498, -9.95], [-4.052, 5.627, -9.953], [-16.017, 5.588, -9.927], [-8.029, 4.347, -8.09], [-2.006, 2.754, -8.073], [-14.027, 2.82, -8.025], [-12.052, 4.257, -8.012], [-10.025, 2.911, -7.987], [-3.986, 4.203, -7.989], [-6.04, 2.9, -7.996], [-0.009, 4.168, -7.976], [-14.047, 1.419, -6.02], [-10.033, 1.419, -6.02], [-6.02, 1.419, -6.02], [-2.007, 1.419, -6.02], [-12.04, 0.0, -6.02], [-8.027, 0.0, -6.02], [-4.013, 0.0, -6.02], [0.0, 0.0, -6.02], [-12.04, 4.257, -4.013], [-8.027, 4.257, -4.013], [-4.013, 4.257, -4.013], [0.0, 4.257, -4.013], [-10.033, 2.838, -4.013], [-6.02, 2.838, -4.013], [-2.007, 2.838, -4.013], [-14.047, 2.838, -4.013], [-10.033, 1.419, -2.007], [-6.02, 1.419, -2.007], [-2.007, 1.419, -2.007], [-14.047, 1.419, -2.007], [-8.027, 0.0, -2.007], [-4.013, 0.0, -2.007], [0.0, 0.0, -2.007], [-12.04, 0.0, -2.007], [-8.027, 4.257, 0.0], [-4.013, 4.257, 0.0], [0.0, 4.257, 0.0], [-12.04, 4.257, 0.0], [-6.02, 2.838, 0.0], [-2.007, 2.838, 0.0], [-14.047, 2.838, 0.0], [-10.033, 2.838, 0.0], [-6.02, 1.419, 2.007], [-2.007, 1.419, 2.007], [-14.047, 1.419, 2.007], [-10.033, 1.419, 2.007], [-4.013, 0.0, 2.007], [0.0, 0.0, 2.007], [-12.04, 0.0, 2.007], [-8.027, 0.0, 2.007], [-4.013, 4.257, 4.013], [0.0, 4.257, 4.013], [-12.04, 4.257, 4.013], [-8.027, 4.257, 4.013], [-2.007, 2.838, 4.013], [-14.047, 2.838, 4.013], [-10.033, 2.838, 4.013], [-6.02, 2.838, 4.013], [-2.007, 1.419, 6.02], [-14.047, 1.419, 6.02], [-10.033, 1.419, 6.02], [-6.02, 1.419, 6.02], [0.0, 0.0, 6.02], [-12.04, 0.0, 6.02], [-8.027, 0.0, 6.02], [-4.013, 0.0, 6.02], [-8.04, 4.162, 7.971], [-14.067, 2.9, 7.999], [-12.013, 4.202, 7.987], [-2.002, 2.91, 7.99], [-4.026, 4.259, 8.016], [-6.0, 2.82, 8.025], [-10.036, 2.747, 8.079], [-0.006, 4.346, 8.09], [-7.999, 5.586, 9.915], [-12.081, 5.617, 9.955], [-2.088, 1.51, 9.965], [-13.969, 1.485, 9.973], [-3.964, 5.631, 10.036], [-6.044, 1.366, 10.002], [-0.019, 0.153, 10.109], [-10.015, 1.336, 10.136], [-7.469, 4.821, 12.178], [-2.686, 2.185, 12.272], [-12.577, 4.864, 12.263], [-13.435, 2.102, 12.322], [-3.623, 4.842, 12.411], [-6.425, 2.019, 12.377], [-9.934, 2.134, 12.518], [-0.053, 5.151, 12.484], [-5.572, 3.968, 13.562], [-4.53, 1.147, 13.666], [-14.391, 3.805, 13.72], [-1.688, 3.796, 13.775], [-8.134, 0.83, 13.795], [-11.439, 3.619, 13.935], [-11.737, 0.886, 13.77], [-8.458, 3.572, 13.922], [-14.674, 0.879, 13.987], [-1.604, 0.864, 13.96], [-9.912, 5.154, 15.213], [-0.111, 2.373, 15.257], [-3.355, 5.137, 15.232], [-6.587, 2.28, 15.25], [-3.255, 2.379, 15.332], [-6.658, 5.176, 15.371], [-13.064, 5.126, 15.407], [-13.064, 2.304, 15.416], [-9.902, 2.188, 15.414], [-0.119, 5.115, 15.428], [-4.985, 3.735, 16.664], [-4.883, 0.902, 16.737], [-1.733, 3.734, 16.815], [-8.218, 0.872, 16.775], [-14.634, 3.711, 16.877], [-11.436, 3.703, 16.883], [-8.239, 3.703, 16.817], [-11.502, 0.851, 16.827], [-14.685, 0.89, 16.913], [-1.748, 0.889, 16.902], [-9.801, 2.28, 18.291], [-6.555, 2.288, 18.19], [-3.375, 2.309, 18.274], [-0.222, 2.309, 18.347], [-13.052, 2.296, 18.359], [-9.8, 5.132, 18.256], [-6.544, 5.14, 18.214], [-3.373, 5.136, 18.254], [-0.215, 5.138, 18.376], [-13.07, 5.124, 18.354], [-8.125, 0.866, 19.692], [-4.931, 0.876, 19.748], [-1.813, 0.882, 19.864], [-14.707, 0.882, 19.804], [-11.429, 0.866, 19.719], [-8.118, 3.709, 19.72], [-4.976, 3.714, 19.678], [-1.858, 3.719, 19.816], [-14.706, 3.715, 19.832], [-11.385, 3.704, 19.782], [-9.755, 2.285, 21.16], [-6.576, 2.282, 21.17], [-3.407, 2.291, 21.311], [-0.225, 2.315, 21.319], [-13.022, 2.304, 21.242], [-9.773, 5.127, 21.154], [-6.569, 5.13, 21.2], [-3.402, 5.139, 21.289], [-0.217, 5.134, 21.338], [-13.022, 5.135, 21.21]]}}], "notes_on_the_results": {"notes": ["at electron barriers under 0.28 eV the Fermi level is inside r²SCAN's own conduction band, whose electrons may hold the barrier up", "the search could add or remove atoms at the chemical potentials given, as if from a reservoir, and the interface energy includes what that gained; had the two crystals been their only source, with pure elements left over, the same cells would give 1.29 J/m², or less if those elements reacted in turn"]}, "run_times": ["structure search with the learned potential PET-MAD, 4 runs (99 to 194 atoms): 592 to 1,228 s each on 16 vCPUs (AMD EPYC, Intel Xeon).", "r²SCAN relaxation in our DFT code (150 atoms): 254 s on 16 vCPUs (Intel Xeon).", "r²SCAN single point in our DFT code (150 atoms): 943 s on 16 vCPUs (AMD EPYC).", "r²SCAN relaxation in our DFT code (194 atoms): 297 s on 60 vCPUs (Intel Xeon).", "r²SCAN single point in our DFT code (194 atoms): 203 s on 60 vCPUs (AMD EPYC)."]}